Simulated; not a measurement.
{"formula": "CrGa2", "space_group": "P4/mmm", "property": "orbital make-up of the electronic states", "method": {"name": "r²SCAN, with Löwdin's projections of the states", "program": "our DFT code", "known_error": "In our tests on 61 crystals, our DFT code and VASP agreed within 0.05 eV on a centre and 1 point on a share nine times in ten, but another choice of orbitals often changes a share by 10 to 60% of itself, and typically moves a centre by 0.1 eV, or by 0.3 for an early metal's d and 0.7 for a metal's p."}, "notes": ["Our DFT code projects the states on free atoms' orbitals, made orthogonal by Löwdin's method, and our own script averages over energy, so counts and shares are approximate.", "A shell's centre is the mean energy of the middle 80% of its filled states, over all its element's atoms, and its marks are the means around their 10% and 90% points. Its count includes its share of the bonds, so a formally empty shell has one too.", "Energies are from the Fermi level, and states are counted down to −17 eV. A shell may have gaps between its marks, so its centre is a mean and needn't be a level. Weight in a distant band can pull a mark far out, and the centre too.", "Densities of states are of both spins, and are converged to about 5%, except beside narrow peaks and in dips. Those at the Fermi level are averaged over about 0.1 eV, so beside a steep edge they take in its tail.", "The rest of the states lies in shells that aren't named, such as most elements' outer s, or in no orbital, as between the atoms. Most metals' empty p shells aren't projected on, so their neighbours' counts and shares take in part of that weight.", "The remaining notes are on the crystal's structure and ground state.", "r²SCAN puts the magnetic metals Cr, Fe and Co too low in energy beside many of their compounds, so one that has been made can seem unstable, most of all where that element is among its competing phases.", "r²SCAN can give a metal moments that are too large, or that the real one lacks, and can choose the wrong order.", "r²SCAN's large moments on Cr made several metals' volumes over 5% too large in our tests."], "structure": {"cell": {"a": 4.379, "c": 2.682}, "sites": [["Cr", "1a", 0, 0, 0], ["Ga", "2e", 0, 0.5, 0.5]], "relaxed_in": "r²SCAN", "starting_structure": "a calculated one from the Open Quantum Materials Database"}, "values": {"filled_shells": {"Cr 3d": {"electrons_per_atom": 5.2, "centre_eV": -2.7, "lower_mark_eV": -5.0, "upper_mark_eV": -1.1}, "Ga 4s": {"electrons_per_atom": 1.1, "centre_eV": -7.04, "lower_mark_eV": -9.7, "upper_mark_eV": -3.5}, "Ga 4p": {"electrons_per_atom": 2.1, "centre_eV": -3.8, "lower_mark_eV": -8.2, "upper_mark_eV": -1.3}}, "states_at_the_fermi_level_per_eV_per_atom": 0.5, "mean_states_per_eV_per_atom_in_ranges_from_the_fermi_level": {"−1.5 to 0 eV": 0.28, "−0.3 to 0 eV": 0.43, "0 to 0.3 eV": 0.49, "0 to 1.5 eV": 0.78}, "shares_at_the_fermi_level_percent": {"Cr 3d": 58, "Ga 4p": 31, "Ga 4s": 10, "the rest": 1}, "states_at_the_fermi_level_per_eV_per_atom_of_its_element": {"Cr 3d": 0.86, "Ga 4s": 0.071, "Ga 4p": 0.23}}, "ground_state": {"method": "r²SCAN", "program": "our DFT code", "energy_above_hull_meV_per_atom": 37, "magnetic_order": "antiferromagnetic"}, "notes_on_the_results": {"notes": ["Within 1.5 eV of the Fermi level the density of states, per eV and atom and averaged over about 0.1 eV, is highest (1.20) at +0.70 eV. It stays above half of that from +0.43 to +1.48 eV. Within 1.5 eV of the Fermi level it is lowest (0.13) at −0.70 eV."]}, "run_times": {"this_property": ["Our DFT code, r²SCAN single point with density of states (6 atoms, 448 k-points, 2,700-point k-mesh for the density of states, spin-polarised): 13 s on 16 vCPUs (AMD EPYC)."]}}